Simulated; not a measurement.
{"formula": "La2PtP2", "space_group": "P6_3/mmc", "property": "plasma frequency and Fermi velocity", "method": {"name": "r²SCAN", "program": "The DFT code and BoltzTraP2 26.3.1", "known_error": "In our tests on 28 metals, its plasma frequencies missed the measured ones by 13% in the median and were mostly too high, most of all in the magnets Fe and FeSn, at 1.7 and 2.6 times the measured."}, "notes": ["BoltzTraP2 interpolated the bands from 8775 irreducible k-points. The sums over the Fermi surface are at 300 K, without spin–orbit coupling. The plasma frequency is Drude's, unscreened. All electrons are taken to have one mean free path λ, which isn't calculated. Correlations that make electrons heavier are left out."], "caution": "Some of these results are doubtful; see the notes after them.", "structure": {"cell": {"a": 4.24, "c": 15.309}, "sites": [["La", "4f", "1/3", "2/3", 0.6159], ["Pt", "2b", 0, 0, 0.25], ["P", "2a", 0, 0, 0], ["P", "2c", "1/3", "2/3", 0.25]], "relaxed_in": "r²SCAN", "starting_structure": "a calculated one, made by putting other elements into a structure from the Materials Project or the Crystallography Open Database and relaxing it with the learned potential PET-OMat"}, "values": {"plasma_frequency_eV": 2.01, "rms_fermi_velocity_1e5_m_per_s": 4.06, "resistivity_times_mean_free_path_1e-16_ohm_m2": 51.7, "lowest_plasma_frequency_eV": 1.51, "highest_plasma_frequency_eV": 2.21, "resistivity_times_mean_free_path_along_best_axis_1e-16_ohm_m2": 43.4, "resistivity_times_mean_free_path_along_worst_axis_1e-16_ohm_m2": 83.4}, "ground_state": {"method": "r²SCAN", "program": "dft", "energy_above_hull_meV_per_atom": 7, "magnetic_order": "none"}, "notes_on_the_results": {"notes": ["The plasma frequency is 2.21 eV in the ab plane and 1.51 along c, with a root mean square of 2.01. On their own k-mesh, these sums have 0.22 states per eV and atom at the Fermi level.", "The resistivity times λ is 43.4 × 10⁻¹⁶ Ω m² in the ab plane and 83.4 along c, with a harmonic mean of 51.7.", "These figures aren't quite converged: between the two densest k-meshes that were used, the lowest, the middle and the highest plasma frequency differ by 0.08, 0.00 and 0.00 eV, and their root mean square by 1%."]}, "run_times": {"this_property": ["r²SCAN single point with band energies (10 atoms, 243 k-points, bands at 32 k-points): 15 s on 4 vCPUs (AMD EPYC).", "r²SCAN single point with band energies, 18 runs (10 atoms, 243 k-points): from 11 s (bands at 90 k-points) to 53 s (bands at 1,463 k-points) on 16 vCPUs (AMD EPYC), summing to 8.8 min.", "BoltzTraP2, band interpolation and Boltzmann transport, 6 runs (10 atoms, 6 bands): from 3 s (32 irreducible k-points) to 88 s (3,069 irreducible k-points) on 4 vCPUs (AMD EPYC), summing to 1.9 min.", "BoltzTraP2, band interpolation and Boltzmann transport (10 atoms, 6 bands, 8,775 irreducible k-points): 8.6 min on 32 vCPUs (Intel Xeon).", "Together these used 7.1 vCPU-hours."]}}